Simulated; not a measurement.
{"formula": "AlAsO4", "space_group": "P3_121", "property": "orbital make-up of the electronic states", "method": {"name": "r²SCAN, with Löwdin's projections of the states", "program": "our DFT code", "known_error": "In our tests on 61 crystals, our DFT code and VASP agreed within 0.05 eV on a centre and 1 point on a share nine times in ten, but another choice of orbitals often changes a share by 10 to 60% of itself, and typically moves a centre by 0.1 eV, or by 0.3 for an early metal's d and 0.7 for a metal's p."}, "notes": ["Our DFT code projects the states on free atoms' orbitals, made orthogonal by Löwdin's method, and our own script averages over energy, so counts and shares are approximate.", "A shell's centre is the mean energy of the middle 80% of its filled states, over all its element's atoms, and its marks are the means around their 10% and 90% points. Its count includes its share of the bonds, so a formally empty shell has one too.", "What a shell has below the lowest energy that is counted, as in the 2s bands of N, O and F, is left out, so its count can be short.", "Energies are from the valence-band top, and states are counted down to −12 eV, or −17 for As 4s. A shell may have gaps between its marks, so its centre is a mean and needn't be a level. Weight in a distant band can pull a mark far out, and the centre too.", "The shares of the highest filled and the lowest empty state are means over any states that are degenerate with them. Those within 0.3 eV can differ, since a flatter band nearby can outweigh that state.", "The remaining notes are on the crystal's structure and ground state.", "The gap in r²SCAN is typically 20 to 30% too narrow, by our tests."], "caution": "Some of these results are doubtful; see the notes after them.", "values": {"filled_shells": {"Al 3p": {"electrons_per_atom": 0.7, "centre_eV": -3.34, "lower_mark_eV": -6.6, "upper_mark_eV": -1.1}, "As 4s": {"electrons_per_atom": 0.5, "centre_eV": -8.45, "lower_mark_eV": -8.8, "upper_mark_eV": -7.7}, "As 4p": {"electrons_per_atom": 1.2, "centre_eV": -4.59, "lower_mark_eV": -5.6, "upper_mark_eV": -2.1}, "O 2p": {"electrons_per_atom": 5.1, "centre_eV": -2.04, "lower_mark_eV": -5.8, "upper_mark_eV": -0.3}}, "shares_within_0.3_eV_of_the_valence_band_top_percent": {"O 2p": 98, "the rest": 1}, "shares_within_0.3_eV_of_the_conduction_band_bottom_percent": {"As 4s": 27, "O 2p": 16, "Al 3p": 3, "As 4p": 1, "the rest": 53}, "shares_of_the_highest_filled_state_percent": {"O 2p": 99, "the rest": 1}, "shares_of_the_lowest_empty_state_percent": {"As 4s": 28, "O 2p": 15, "the rest": 58}}, "structure": {"cell": {"a": 5.035, "c": 11.265}, "sites": [["Al", "3a", 0.4576, 0, "1/3"], ["As", "3b", 0.4557, 0, "5/6"], ["O", "6c", 0.1087, 0.7019, 0.2809], ["O", "6c", 0.1178, 0.7138, 0.7866]], "relaxed_in": "r²SCAN", "starting_structure": "a measured one from the Crystallography Open Database"}, "ground_state": {"method": "r²SCAN", "program": "our DFT code", "energy_above_hull_meV_per_atom": 0, "magnetic_order": "none"}, "notes_on_the_results": {"notes": ["The rest of the states lies in shells that aren't named, such as most elements' outer s, or in no orbital, as between the atoms. At the conduction-band bottom it is so large that the named shells are a poor description."]}, "run_times": {"this_property": ["Our DFT code, r²SCAN single point with density of states (18 atoms, 108 k-points, 845-point k-mesh for the density of states): 14 s on 16 vCPUs (AMD EPYC)."]}}